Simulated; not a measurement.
{"subject": "Diffusion of one Sn adatom on TiN(111), with a full layer of NH in the places of the next N", "series": ["Adatoms on TiN(111), with a full layer of NH in the places of the next N, in which the adatom changes"], "substrate": "The cell has Ti₄₈H₁₂N₄₈O₁₂ and one adatom, in 10.35 × 10.35 Å at 120°, and is 25.9 Å high. The slab was cut from the bulk crystal, with 7 atomic layers, of which 4 are Ti. The lowest 3 are held at the bulk's places. A held layer of O covers its back. Its lattice constants are r²SCAN+rVV10's. The full, ordered layer is an idealised ending. The clean slab was relaxed in each semilocal method, also from one random shake, which found nothing lower by over 0.02 eV.", "method": {"r²SCAN+rVV10": "Plane-wave PAW in the DFT code, with a cutoff of 570 eV (the middle of a smooth one), 3 × 3 k-points centred on Γ, Gaussian smearing of 0.15 eV extrapolated to zero, and a dipole correction. Sites and saddles were run without spin, unless a test of each found a lower magnetic state. Each site and saddle is converged to 0.03 eV/Å on DFT's own forces, and each saddle's DFT curvature along its path is negative or nearly zero, unless a doubt says otherwise. Forces had an SCF tolerance of 1e-6 eV an atom, which is looser than the default. Each energy had the default, and the program's search for lower electronic states.", "rev-vdW-DF2": "Converged in the same way in the same cell, with a cutoff of 510 eV. Its points began at r²SCAN+rVV10's, and it had no search of its own for other sites or paths.", "RPBE": "Converged in the same way in the same cell, with a cutoff of 510 eV. Its points began at r²SCAN+rVV10's, and it had no search of its own for other sites or paths.", "search": "The learned potential PET-MAD-S v1.6.0, corrected to this case's 13 r²SCAN+rVV10 points, proposed the structures. From 6 unlike places it found 2 sites and traced 2 paths between sites. Exchange with the surface's atoms isn't covered. Every energy here is DFT's, but which sites a saddle joins, and the stability of each point in other directions, rest on that corrected potential. Two uncorrected potentials also relaxed starts on and between the surface's caps. DFT tried 2 proposals of theirs, which gave no site under the lowest until then.", "left_out": "The energies have no zero-point or thermal part, and no spin–orbit coupling. The cell is neutral, and the surface has no defects but those named."}, "known_errors": ["Against 87 measured barriers on flat faces, mostly of metals, r²SCAN+rVV10's median error is 26% (0.08 eV), more often too high than too low, which misses our mark of 20%. Between cases that share an adatom or a substrate and differ by over 0.1 eV, it has the right order in 169 of 186 pairs, with a mean error of 47% of the mean difference. The measurements have errors too, and those of different laboratories sometimes differ severalfold. Only 9 of them aren't on metals (Ge(001), Si(001), TiO2(110), graphene), and there the median error is 31% (0.09 eV), or 26% in PBEsol.", "Against 26 measured adsorption energies of metal atoms, nearly all on metals, r²SCAN+rVV10's median error is 26% (0.53 eV; always guessing the measured median gives 15%), and it binds too strongly in 21. That misses our mark of 10%.", "A harder search from other starts, begun on another potential, was made for 19 random cases of this sort (4 slower ones, on the less symmetric faces above all, had not ended, and may do worse). It changed 1 of 18 barriers by over 0.03 eV (+0.12 eV), and 3 more had a value in only one of the searches. Rearranged structures are only met by chance, and it met one over 0.1 eV below the usual search's lowest in 4 of those cases. In one its lowest site was 0.1 eV (3%) lower.", "Thicker or wider slabs of this sort weren't tried with an adatom."], "meanings": "An adsorption energy is from the clean slab and the free atom, and is negative where the atom binds. A barrier for hopping is the highest saddle on the lowest route that was found from the adatom's lowest site to a copy of it, less that site's energy. A structure counts as rearranged, and not as a site, if an atom of the slab has left its place, or if the adatom lies over 2 Å below where it would touch the slab from above (by covalent radii). Hydrogen isn't counted in that height, and at a site the hydrogens may have turned, and one may have left its atom, by up to 4.2 Å.", "doubts": ["Some of these results are doubtful; see the notes after them."], "energies_eV": {"barrier for hopping, in the easiest direction": {"r²SCAN+rVV10": 0.585, "rev-vdW-DF2": 0.495, "RPBE": 0.478}, "adsorption energy": {"r²SCAN+rVV10": -2.464, "rev-vdW-DF2": -2.551, "RPBE": -1.713}, "adsorption energy in a structure with a surface bond to H opened": {"r²SCAN+rVV10": -1.95, "rev-vdW-DF2": -2.101, "RPBE": -1.281}}, "agreement_between_methods": ["The barrier for hopping spans 0.107 eV among these 3 methods, or 21% of their mean size.", "The adsorption energy spans 0.838 eV among these 3 methods, or 37% of their mean size.", "The adsorption energy in a structure with a surface bond to H opened spans 0.820 eV among these 3 methods, or 46% of their mean size.", "They agree on the sign of each energy that more than one of them gives."], "rates_per_second": {"about": "At 25, 100, 250 and 400 °C, for crossing one copy of that saddle from the site that its barrier counts from, by transition-state theory with no tunnelling or recrossing. Every method takes r²SCAN+rVV10's prefactors, which treat the adatom alone, on a held slab, as a quantum harmonic oscillator. The prefactors haven't been checked against measurements, and an error of 0.1 eV in a barrier changes a rate 49-fold at 25 °C and 5.6-fold at 400 °C.", "hopping, in the easiest direction": {"prefactor": "4.1e12, 4.0e12, 4.0e12, 4.0e12 (from vibrations of 4.3, 4.3 and 6.1 THz at the site, and 5.0 and 5.6 THz across the saddle)", "r²SCAN+rVV10": "5.3e2, 5.1e4, 9.3e6, 1.7e8", "rev-vdW-DF2": "1.7e4, 8.3e5, 6.8e7, 7.9e8", "RPBE": "3.4e4, 1.4e6, 1.0e8, 1.1e9", "fastest_over_slowest": "64, 28, 11, 6.3"}}, "routes_in_r²SCAN+rVV10": {"barrier for hopping, in the easiest direction": "Routes of this height span the whole plane. On the corrected potential one of them has 2 moves, of 1.7 and 1.7 Å, and advances by (-2.6, -1.5) Å."}, "sites_and_saddles_in_r²SCAN+rVV10": {"lowest site": {"nearest_neighbours_A": "3 N at 2.17, 3 H at 2.53, 3 Ti at 3.16", "height_over_the_clean_slab's_outermost_atom_A": 0.5, "most_displaced_atom_of_the_slab": "H, by 0.74 Å", "adatom's_Bader_charge_e": 1.15, "adatom's_Hirshfeld_moment_muB": 0.0, "change_in_the_work_function_eV": 0.08, "atoms_around_the_adatom_A": "Sn 0.00 0.00 0.00; N 0.84 1.45 -1.38; N 0.84 -1.45 -1.38; N -1.68 0.00 -1.38; H 1.22 2.11 -0.69; H 1.22 -2.11 -0.69; H -2.43 0.00 -0.69; Ti 1.77 0.00 -2.61; Ti -0.89 1.53 -2.61; Ti -0.89 -1.54 -2.61; H -1.74 3.01 -0.49; H 3.47 0.00 -0.49; H -1.74 -3.01 -0.49; N 3.46 0.00 -1.50; N -1.73 3.00 -1.50; N -1.73 -3.00 -1.50; N 0.00 0.00 -3.78"}, "saddle of the hop": {"energy_over_the_lowest_site_eV": 0.585, "nearest_neighbours_A": "2 N at 2.11, 2 H at 2.48, 1 H at 2.87, 1 H at 2.90, 1 Ti at 2.95", "height_over_the_clean_slab's_outermost_atom_A": 0.66, "most_displaced_atom_of_the_slab": "H, by 0.85 Å", "adatom's_Bader_charge_e": 1.01, "adatom's_Hirshfeld_moment_muB": 0.0, "change_in_the_work_function_eV": 0.07, "adatom's_rough_share_of_the_motion_along_the_path": 0.82, "atoms_around_the_adatom_A": "Sn 0.00 0.00 0.00; N -0.04 1.47 -1.52; N -0.04 -1.47 -1.52; H 0.05 -2.30 -0.93; H 0.04 2.30 -0.93; H 2.80 0.00 -0.64; H -2.82 0.00 -0.66; Ti 0.93 0.00 -2.80; N -2.58 0.00 -1.65; N 2.60 0.00 -1.64; Ti -1.75 1.49 -2.76; Ti -1.75 -1.49 -2.76; H -2.60 2.97 -0.65; H -2.60 -2.97 -0.65; H 2.60 2.99 -0.65; H 2.60 -2.99 -0.65; N -0.84 0.00 -3.95"}, "other site 1": {"energy_over_the_lowest_site_eV": 0.315, "nearest_neighbours_A": "1 N at 2.21, 2 N at 2.22, 2 H at 2.57, 1 H at 2.58, 1 Ti at 2.76", "height_over_the_clean_slab's_outermost_atom_A": 0.55, "most_displaced_atom_of_the_slab": "H, by 0.77 Å", "adatom's_Bader_charge_e": 1.07, "adatom's_Hirshfeld_moment_muB": 0.0, "change_in_the_work_function_eV": 0.14, "atoms_around_the_adatom_A": "Sn 0.00 0.00 0.00; N -0.84 1.46 -1.42; N -0.85 -1.47 -1.42; N 1.71 0.00 -1.42; H -1.21 2.14 -0.75; H -1.16 -2.18 -0.75; H 2.47 -0.06 -0.74; Ti 0.01 -0.01 -2.76; H -3.45 -0.01 -0.54; H 1.74 2.99 -0.54; H 1.74 -3.01 -0.54; N -3.46 -0.01 -1.55; N 1.74 2.99 -1.55; N 1.74 -3.01 -1.55; Ti -2.61 1.47 -2.65; Ti -2.61 -1.49 -2.64; Ti 0.04 3.00 -2.65; Ti 2.60 1.52 -2.65; Ti 0.04 -3.02 -2.66; Ti 2.60 -1.54 -2.65"}, "structure with a surface bond to H opened": {"found": "Apart from the search, by a relaxation that began with the atom inside such a bond. Here one N–H bond has gone from 1.01 to 2.87 Å, with that H 1.81 Å from the adatom. Any other method relaxed this structure. The adatom then moved by 1.1 Å in rev-vdW-DF2, so the methods' structures may differ.", "nearest_neighbours_A": "1 H at 1.81, 1 N at 2.06, 1 H at 3.01, 1 H at 3.14, 1 H at 3.16, 1 H at 3.23, 1 H at 3.28, 1 H at 3.32, 1 N at 3.47, 1 Ti at 3.48, 1 Ti at 3.49", "height_over_the_clean_slab's_outermost_atom_A": 1.03, "most_displaced_atom_of_the_slab": "H, by 2.10 Å, with its neighbours 1 Sn at 1.81 Å", "adatom's_Hirshfeld_moment_muB": 0.0, "atoms_around_the_adatom_A": "Sn 0.00 0.00 0.00; H 1.42 1.08 0.36; N 0.14 0.15 -2.05; H -2.46 -1.39 -1.03; H 0.11 -2.97 -1.02; H -2.50 1.64 -1.02; H 2.62 1.57 -1.05; H 0.19 3.11 -1.02; H 2.84 -1.38 -1.02; N -2.45 -1.37 -2.04; Ti -1.57 0.13 -3.10; Ti 1.00 -1.35 -3.06; N 0.14 -2.87 -2.03; N -2.45 1.63 -2.04; Ti 1.00 1.61 -3.11; N 2.74 -1.36 -2.03; N 0.14 3.12 -2.04; N 2.74 1.63 -2.06"}}, "clean_surface": {"work_function_eV": {"r²SCAN+rVV10": 2.51, "rev-vdW-DF2": 2.86, "RPBE": 2.53}, "top_layer's_d_band_centre_from_the_Fermi_level_eV": {"r²SCAN+rVV10": {"Ti": 1.07}}}, "free_atom": {"moment_muB": {"r²SCAN+rVV10": 2.0, "rev-vdW-DF2": 2.0, "RPBE": 2.0}, "has_fractional_occupations_in": ["rev-vdW-DF2"]}, "notes_on_the_results": {"doubts": ["The search's lowest site opens no bond of the surface's caps. A separate start, with the atom inside one of the surface's bonds to H, ended with one N–H bond open, 0.51 eV higher in r²SCAN+rVV10. That is only a local minimum, and other such structures, which can be far lower, weren't sought."]}, "run_times": ["r²SCAN+rVV10 relaxation of a clean slab (120 atoms): 717 s on 16 vCPUs (AMD EPYC).", "search for sites and paths on the learned potential PET-MAD-S v1.6.0 (121 atoms): 192 s on 8 vCPUs (AMD EPYC).", "r²SCAN+rVV10 single points that steer the search in the DFT code, 4 runs (121 atoms): 84 to 332 s each on 16 vCPUs (AMD EPYC 9755, Intel Xeon, Intel Xeon 6975P-C).", "search for sites and paths on the learned potential PET-MAD-S v1.6.0, corrected to the DFT points so far, 3 runs (121 atoms): 165 to 519 s each on 8 vCPUs (AMD EPYC).", "r²SCAN+rVV10 points that settle a minimum, and its search for lower states, in the DFT code, 3 runs (121 atoms): 760 to 914 s each on 16 vCPUs (AMD EPYC).", "r²SCAN+rVV10 points that settle a saddle, and its search for lower states, in the DFT code (121 atoms): 1,024 s on 16 vCPUs (AMD EPYC).", "search for sites between the caps, on the learned potential PET-MAD-S v1.6.0 (121 atoms): 83 s on 16 vCPUs (AMD EPYC).", "search for sites between the caps, on the learned potential PET-OMAD-S v1.0.0 (121 atoms): 124 s on 16 vCPUs (AMD EPYC).", "r²SCAN+rVV10 single point of a clean slab, with the search for lower states, in the DFT code (120 atoms): 526 s on 16 vCPUs (AMD EPYC).", "r²SCAN+rVV10 states of a free atom in the DFT code (1 atoms): 113 s on 8 vCPUs (AMD EPYC).", "r²SCAN+rVV10 points that settle a minimum, and its search for lower states, in the DFT code (121 atoms): 66 s on one H100.", "rev-vdW-DF2 relaxation of a clean slab, 2 runs (120 atoms): 29 to 290 s each on 16 vCPUs (AMD EPYC).", "rev-vdW-DF2 points that settle a minimum, and its search for lower states, in the DFT code (121 atoms): 70 s on one H100.", "RPBE relaxation of a clean slab, 2 runs (120 atoms): 26 to 281 s each on 16 vCPUs (AMD EPYC).", "RPBE points that settle a minimum, and its search for lower states, in the DFT code (121 atoms): 47 s on one H100.", "r²SCAN+rVV10 single points for the adatom's vibrations in the DFT code, 2 runs (121 atoms): 246 to 355 s each on 16 vCPUs (AMD EPYC).", "rev-vdW-DF2 single point of a clean slab, with the search for lower states, in the DFT code (120 atoms): 359 s on 16 vCPUs (AMD EPYC).", "rev-vdW-DF2 states of a free atom in the DFT code (1 atoms): 86 s on 8 vCPUs (AMD EPYC).", "rev-vdW-DF2 points that settle a minimum, and its search for lower states, in the DFT code (121 atoms): 912 s on 16 vCPUs (Intel Xeon).", "rev-vdW-DF2 points that settle a saddle, and its search for lower states, in the DFT code (121 atoms): 470 s on 16 vCPUs (Intel Xeon).", "RPBE single point of a clean slab, with the search for lower states, in the DFT code (120 atoms): 257 s on 16 vCPUs (AMD EPYC).", "RPBE states of a free atom in the DFT code (1 atoms): 86 s on 8 vCPUs (AMD EPYC).", "RPBE points that settle a minimum, and its search for lower states, in the DFT code (121 atoms): 1,026 s on 16 vCPUs (Intel Xeon).", "RPBE points that settle a saddle, and its search for lower states, in the DFT code (121 atoms): 507 s on 16 vCPUs (AMD EPYC)."]}